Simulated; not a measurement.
{"formula": "K2Co(OH)6", "space_group": "R-3", "property": "magnetocrystalline anisotropy and orbital moments", "method": {"name": "r²SCAN with spin–orbit coupling, by second variation with a local stand-in for r²SCAN's exchange–correlation kernel in the spins' response", "program": "dft", "known_error": "Our tests hardly cover such a crystal, and so don't give its error."}, "notes": ["These values belong to the calculated collinear order, which may well not be the real one, and another order would have others.", "In the calculated order, spins are opposed in all of the Co–Co pairs at 5.48 Å and in none at 6.35 Å. The real crystal's pattern can be another.", "Spin–orbit coupling is added to the collinear state by second variation. In r²SCAN the spin moments within atomic spheres are Co ±0.86 μB. This calculation leaves out the U, so its moments and gap differ from the ground state's. Without spin–orbit coupling, and on a rough k-mesh, the gap is about 1.1 eV.", "Orbital moments are means over a site's atoms, within atomic spheres, in second variation, and positive where parallel to the atom's spin.", "The finest k-mesh has 392 points, with 158 empty bands and a smearing of 0.05 eV.", "The anisotropy is for 0 K, and includes the dipolar energy. We haven't tested the orbital moments against measurements.", "The remaining notes are on the crystal's structure and ground state.", "In our tests on oxides, the gap in r²SCAN with a U missed measured ones by 0.5 eV on average, and was about as often too wide as too narrow.", "r²SCAN+U can choose the wrong magnetic order, or give one to a crystal that really has none."], "caution": "Some of these results are doubtful; see the notes after them.", "structure": {"cell": {"a": 6.35, "c": 12.235}, "sites": [["K", "6c", 0, 0, 0.2879], ["Co", "3a", 0, 0, 0], ["O", "18f", 0.0601, 0.4727, 0.7548], ["H", "18f", 0.0269, 0.586, 0.7944]], "relaxed_in": "r²SCAN+U (U = 2.3 eV on Co)", "starting_structure": "a calculated one from the Open Quantum Materials Database"}, "values": {"anisotropy_constant_MJ_per_m3": 0.024, "anisotropy_energy_meV_per_magnetic_atom": 0.021, "easy_axis": "c", "direction_is_clear_of_the_known_error": false, "orbital_moments_μB": {"spins along c": {"Co": 0.015}, "spins along a": {"Co": 0.045}}}, "ground_state": {"method": "r²SCAN+U", "program": "dft", "energy_above_hull_meV_per_atom": 21, "magnetic_order": "antiferromagnetic", "kind_of_order_is_decided_in_this_method": false}, "notes_on_the_results": {"notes": ["These values may be far off, even in sign, since it is an insulator whose Co has 3 of one spin's d orbitals, and 2 of the other's, over 80% full.", "The easy axis comes out as c. Spins at right angles to it, along a, cost 0.0213 meV per magnetic atom more, so K = 0.0239 MJ/m³. K is less than semilocal functionals usually miss by in an insulator, so which direction is easier isn't settled.", "In meV per magnetic atom, the energy along a less that along c is made of +0.0225 from spin–orbit coupling in second variation and −0.0012 from the dipolar fields of every atom's moment, an anion's too (without a sample's shape). Half the change in each element's spin–orbit energy is K −0.0009, Co −0.0100, O +0.0187, H +0.0000. That splits what two elements cause together equally between them, and would add up to the first part if second order were exact. Here the shares add up to +0.0078, which is far from it, so they are at best a rough guide to which element causes the anisotropy.", "The DFT code's own check of how the spins respond is poor here, so second variation may be far off a self-consistent result.", "The remaining notes are on the crystal's structure and ground state.", "The magnetic order is undecided, since the lowest states are too close to rank with confidence.", "The gap depends on the order: in r²SCAN+U and on the same k-points, another state, with a net moment of 1.0 μB per formula unit, has a gap that is 0.12 eV narrower."]}, "run_times": {"this_property": ["r²SCAN single point with force-theorem magnetic anisotropy, 2 runs (30 atoms, 49 k-points, spin-polarised): 53 s and 1.9 min (392-point k-mesh for the non-self-consistent bands) on 16 vCPUs (Intel Xeon).", "pymatgen, Ewald sums of magnetic dipoles: 1 s on 4 vCPUs (Intel Xeon).", "Together these used 45 vCPU-minutes."]}}